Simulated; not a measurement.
{"formula": "K2Hg(CN)4", "space_group": "Fd-3m", "property": "relaxed structure and ground state", "method": {"name": "r²SCAN0", "program": "dft", "in_general": "The crystal is relaxed with density functional theory in a plane-wave PAW code, using r²SCAN0, a hybrid of r²SCAN with a quarter of exact exchange, with spin. DFT starts from a learned potential's guess (PET-MAD or PET-OMat) where that lies near the starting structure, and from the starting structure too where the guess goes far. A few collinear magnetic orders are tried wherever a moment survives, and the relaxation keeps the starting symmetry unless such an order lowers it. All this is at 0 K, for perfectly ordered crystals, without zero-point energy, spin–orbit coupling, a Hubbard U or long-range dispersion forces. Here r²SCAN relaxes each crystal first and searches its magnetic orders. r²SCAN0 then relaxes it again on a coarser k-mesh, and its energy is corrected to the usual mesh by the change that r²SCAN shows between the two. In HSE06, where we tested it, that leaves an error of about 2 meV per atom in an insulator, and up to 20 in a metal. Where both functionals give a crystal no moments and a gap of over 0.15 eV, and r²SCAN shows that the coarser mesh displaces its structure, that is corrected in the same way."}, "values": {"volume_Å3_per_atom": 23.84, "density_g_per_cm3": 2.42, "formation_energy_eV_per_atom": -0.014, "band_gap_eV": 8.54, "least_direct_gap_eV": 8.64, "magnetic_order": "none"}, "structure": {"origin_choice": 2, "cell": {"a": 12.802}, "sites": [["K", "16c", 0, 0, 0], ["Hg", "8b", 0.375, 0.375, 0.375], ["C", "32e", 0.2764, 0.2764, 0.2764], ["N", "32e", 0.2244, 0.2244, 0.2244]], "relaxed_in": "r²SCAN0", "starting_structure": "a calculated one from the Materials Project", "before_relaxation": {"space_group": "Fd-3m", "origin_choice": 2, "cell": {"a": 13.026}, "sites": [["K", "16c", 0, 0, 0], ["Hg", "8b", 0.375, 0.375, 0.375], ["C", "32e", 0.2771, 0.2771, 0.2771], ["N", "32e", 0.2251, 0.2251, 0.2251]]}}, "notes_on_the_results": {"notes": ["Relaxed K₂Hg(CN)₄: space group Fd-3m, 22 atoms in the primitive cell, 23.84 Å³ per atom, 2.42 g/cm³", "Neighbours: K has 6 N at 2.91 Å [KN₆ octahedron, angles 76 to 104°]. Hg has 4 C at 2.19 Å [HgC₄ tetrahedron]. C has 1 N at 1.15 Å and 1 Hg at 2.19 Å (N–C–Hg 180°). N has 1 C at 1.15 Å and 3 K at 2.91 Å.", "Formation energy: −0.014 eV per atom, from bcc K (space group Im-3m), bcc Hg (space group Im-3m; r²SCAN0 puts this form 18 meV per atom lower than α-Hg), graphite (space group P6_3/mmc) and N₂ molecules.", "Magnetism: no moments.", "r²SCAN had relaxed the crystal to 23.95 Å³ per atom.", "Band gap (r²SCAN0): 8.54 eV, indirect, from X to Γ. The least direct gap is 8.64 eV, at X. On this structure r²SCAN's gap is 6.40 eV, and its least direct gap is 6.48 eV."]}, "run_times": {"this_calculation": ["The learned potential PET-MAD, first guess at the structure, which DFT may not use (22 atoms): 12 s on 4 vCPUs (Intel Xeon).", "r²SCAN single point, 4 runs (22 atoms): from 5 s (2×2×2 k-mesh) to 12 s (16 k-points, spin-polarised) on 4 vCPUs (AMD EPYC), summing to 33 s.", "r²SCAN relaxation (22 atoms, 16 k-points, 4 steps): 10 s on 4 vCPUs (AMD EPYC).", "r²SCAN0 relaxation (22 atoms, 2×2×2 k-mesh, 5 steps): 32 s on 16 vCPUs (AMD EPYC).", "r²SCAN single point with band energies (22 atoms, 16 k-points, bands at 22 k-points): 6 s on 16 vCPUs (AMD EPYC).", "r²SCAN single point with band energies, 2 runs (22 atoms, 16 k-points): 10 s (bands at 18 k-points) and 10 s (bands at 17 k-points) on 4 vCPUs (AMD EPYC).", "r²SCAN0 single point (22 atoms, 2×2×2 k-mesh): 7 s on 16 vCPUs (AMD EPYC).", "Together these used 17 vCPU-minutes."]}}